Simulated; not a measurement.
{"formula": "LiTlPtF6", "space_group": "P-31c", "property": "band gap", "method": {"name": "HSE06, without phonons or spin–orbit coupling, but for the values that name the coupling", "program": "dft", "known_error": "We have no test on such crystals, and in our tests on nine compounds of Pd, Pt or Ir without moments, none an oxide, fluoride or chloride, HSE06 missed the measured gap by 0.3 eV on average, either way."}, "notes": ["If this gap lies between the filled and the empty d levels of Pt, excitations within that shell can absorb light far below it.", "HSE06's band edges were sought on its k-mesh, at points where the ground state's bands lie at or near their edges, and where its own levels pointed to a narrower gap. So a place that symmetry doesn't fix is usually taken from those bands, and is only rough.", "The change that spin–orbit coupling makes to the gap is from HSE06 made self-consistent with it.", "In our tests on five halides of Tl or Pb, HSE06's gap with the coupling was 0.4 to 1.0 eV narrower than the measured one.", "Coordinates of k are in the reciprocal axes of the conventional cell."], "values": {"band_gap_eV": 4.15, "gap_type": "indirect", "valence_top_at": "near k = (0.66, −0.32, 0.45)", "conduction_bottom_at": "M", "least_direct_gap_eV": 4.18, "least_direct_gap_at": "near k = (0.6, −0.28, 0.46)", "band_gap_with_spin_orbit_eV": 4.17, "least_direct_gap_with_spin_orbit_eV": 4.2}, "structure": {"cell": {"a": 5.239, "c": 12.321}, "sites": [["Li", "2c", "1/3", "2/3", 0.25], ["Tl", "2b", 0, 0, 0], ["Pt", "2d", "2/3", "1/3", 0.25], ["F", "12i", 0.0146, 0.3673, 0.6624]], "relaxed_in": "r²SCAN", "starting_structure": "a calculated one from the Alexandria database"}, "ground_state": {"method": "r²SCAN", "program": "dft", "energy_above_hull_meV_per_atom": 30, "band_gap_eV": 2.87, "band_gap_with_spin_orbit_eV": 2.79, "magnetic_order": "none"}, "run_times": {"this_property": ["HSE06 single point with band energies, 2 runs (18 atoms): 26 s (12 k-points, bands at 2 k-points) and 42 s (48 k-points, bands at 5 k-points) on 16 vCPUs (Intel Xeon).", "HSE06+SOC single point with band energies (18 atoms, 12 k-points, bands at 2 k-points): 2.9 min on 16 vCPUs (Intel Xeon).", "Together these used 64 vCPU-minutes."]}}